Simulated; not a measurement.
{"formula": "TiMoN2", "space_group": "P4/mmm", "property": "surface energy and work function", "of": {"face": "(0 0 1)", "terminations": ["TiN, with MoN at 2.15 Å beneath it as cut", "MoN, with TiN at 2.15 Å beneath it as cut"]}, "method": {"name": "r²SCAN on a slab", "program": "our DFT code", "known_error": "In our r²SCAN tests on four faces of Fe and Ni, work functions were 0.25 to 1.0 eV too low, and Fe's mean surface energy matched measurement; other magnets' are untested."}, "notes": ["The slab was started in the crystal's magnetic order, and no other was tried at the face.", "The surface stress is rough: in our test on one face of a metal, it went from 0.8 to 1.9 N/m with the mesh and the thickness.", "The moments are sizes, for each element's outermost atoms, however deep those lie. Each is within a sphere whose radius is about 0.4 of its atom's shortest bond, so a change in that bond at the face changes the value by that alone.", "The cut breaks 43.6 Ti–Mo (3.04 Å), 10.9 Mo–N (2.15 Å) and 10.9 Ti–N (2.15 Å) bonds per nm², for the two new faces together.", "The slab's two sides differ, so its energy and stress are their means, and any pair of numbers is in the order of the terminations.", "The slab is bare and stoichiometric. A learned potential (PET-OMat) chose its cut and starting positions, from which r²SCAN relaxed it, with its middle held. A reconstruction may have been missed, and no other thickness was tried."], "caution": "Some of these results are doubtful; see the notes after them.", "values": {"mean_surface_energy_J_per_m2": null, "work_function_eV": [3.34, 3.42], "mean_tensile_surface_stress_averaged_over_directions_N_per_m": 6.8, "outer_atoms_move_out_from_slab_middle_A": [{"Ti": -0.15, "N": 0.09}, {"Mo": -0.14, "N": 0.16}], "moment_within_spheres_of_topmost_atoms_μB": [{"Mo": 0.5}, {"Mo": 0.12}], "their_moment_within_spheres_in_the_crystal_μB": [{"Mo": 0.66}, {"Mo": 0.66}]}, "structure": {"cell": {"a": 3.03, "c": 4.3}, "sites": [["Ti", "1a", 0, 0, 0], ["Mo", "1d", 0.5, 0.5, 0.5], ["N", "1b", 0, 0, 0.5], ["N", "1c", 0.5, 0.5, 0]], "relaxed_in": "r²SCAN", "starting_structure": "an ordered model of a disordered alloy, made by putting other elements into a structure from the Materials Project or the Crystallography Open Database and relaxing it with the learned potential PET-OMat", "slab": {"atoms": 24, "thickness_A": 12.9, "surface_cell": {"a": 4.28, "b": 4.28, "gamma": 90.0}}}, "ground_state": {"method": "r²SCAN", "program": "our DFT code", "energy_above_hull_meV_per_atom": 195, "magnetic_order": "antiferromagnetic"}, "repeats": [{"of": "a slab", "report": ["Where the record gives no value, any figure that this repeat has for it isn't a value either.", "VASP repeated this slab, with its atoms where our DFT code left them. Its figures, with our DFT code's in brackets, are: surface energy 1.21 J/m² (1.21 J/m²); surface stress 6.8 N/m (6.8 N/m); work function 3.35 and 3.42 eV (3.34 and 3.42 eV).", "The two codes' agreement wouldn't mend a figure that has failed a check.", "Its runs were for 2 slabs together."]}], "notes_on_the_results": {"notes": ["Relaxed in a learned potential, the crystal would itself distort in this face's cell. That may have lowered the surface energy by up to 0.50 J/m², so it isn't given as a value. The slab's free planes may have distorted too, so its other values are less sure.", "The crystal itself has a stress across the face that comes to 0.5 N/m, so the surface stress may be off by about as much.", "The remaining notes are on the crystal's structure and ground state.", "Only some starts reach its moments, and DFT often gives such a metal moments that the real one lacks, so this one's may not be real."]}, "run_times": {"this_property": ["The learned potential PET-OMat, first guess at the structure, which DFT may not use (8 atoms): 9 s on 4 vCPUs (Intel Xeon).", "The learned potential PET-OMat, screening and relaxations of candidate slabs, 3 runs (at most 96 atoms): from 36 s (1 face) to 1.7 min (12 faces) on 16 vCPUs (Intel Xeon), summing to 2.9 min.", "Our DFT code, r²SCAN relaxation in a fixed cell, 5 runs (spin-polarised, cell with vacuum): from 32 s (24 atoms, 81 k-points, 6 steps) to 91 s (32 atoms, 54 k-points, 7 steps) on 16 vCPUs (AMD EPYC), summing to 4.8 min.", "Our DFT code, r²SCAN single point, 6 runs (spin-polarised): from 8 s (8 atoms, 2,704 k-points) to 66 s (32 atoms, 117 k-points, cell with vacuum) on 16 vCPUs (AMD EPYC), summing to 3.0 min.", "Together these used 2.9 vCPU-hours.", "These runs were for 3 cuts of its faces together."]}}